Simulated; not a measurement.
{"formula": "La2SiO5", "space_group": "C2/c", "property": "electronic permittivity and Born charges", "method": {"name": "HSE06 perturbation theory, with the ions held, on the structure from r²SCAN", "program": "dft", "known_error": "In our tests of HSE06 on 19 crystals without moments, the electronic permittivity was typically 2% from the measured one, and at worst 35% too low."}, "notes": ["The indices and the reflectance, at normal incidence, hold well below the gap and above the vibrations, and the polarisability is by Clausius and Mossotti's relation. A single permittivity is a mean over directions, and the single index and the reflectance follow from the mean electronic permittivity. The principal indices are listed lowest first, and the birefringence is their spread.", "Tensors have x along a and y in the plane of a and b, and a Born tensor is that of the atom at its site's listed position, with a row for each direction of the field. An element's sites are numbered in the structure's order.", "The structure's stability wasn't tested in HSE06.", "The remaining notes are on the crystal's structure and ground state.", "The gap in r²SCAN is typically 20 to 30% too narrow, by our tests."], "caution": "The crystal's structure or ground state is in some doubt; see the notes after the results.", "structure": {"cell": {"a": 11.433, "b": 11.853, "c": 11.655, "beta": 98.8}, "sites": [["La", "8f", 0.0253, 0.1383, 0.4294], ["La", "8f", 0.1411, 0.3571, 0.9302], ["La", "8f", 0.1915, 0.3327, 0.2575], ["Si", "4e", 0, 0.8725, 0.25], ["Si", "8f", 0.1683, 0.4023, 0.5595], ["O", "4e", 0, 0.248, 0.25], ["O", "8f", 0.0217, 0.0514, 0.637], ["O", "8f", 0.0595, 0.3123, 0.5389], ["O", "8f", 0.1155, 0.2077, 0.7898], ["O", "8f", 0.1293, 0.4818, 0.1197], ["O", "8f", 0.1659, 0.22, 0.0767], ["O", "8f", 0.2047, 0.4439, 0.4344], ["O", "8f", 0.2159, 0.1567, 0.3661]], "relaxed_in": "r²SCAN", "starting_structure": "a calculated one from the Materials Project"}, "values": {"electronic_permittivity": 3.18, "refractive_index": 1.78, "principal_refractive_indices": [1.757, 1.795, 1.801], "birefringence": 0.044, "reflectance_below_the_gap": 0.079, "electronic_polarisability_Å3_per_formula_unit": 13.1, "electronic_permittivity_tensor": [[3.2, 0, -0.07], [0, 3.22, 0], [-0.07, 0, 3.13]], "born_charges_e": [{"site": "La1", "mean": 3.95, "tensor": [[3.95, -0.19, -0.24], [-0.18, 4.15, -0.05], [-0.25, -0.06, 3.74]]}, {"site": "La2", "mean": 3.85, "tensor": [[3.95, -0.1, -0.29], [-0.15, 4.25, 0.35], [-0.29, 0.2, 3.35]]}, {"site": "La3", "mean": 3.97, "tensor": [[3.91, 0.19, -0.2], [0.15, 3.71, -0.07], [-0.13, -0.02, 4.3]]}, {"site": "Si1", "mean": 3.4, "tensor": [[3.38, 0, 0.24], [0, 3.17, 0], [0.23, 0, 3.64]]}, {"site": "Si2", "mean": 3.25, "tensor": [[3.32, 0.13, 0.38], [-0.13, 3.52, -0.14], [0.22, 0.01, 2.9]]}, {"site": "O1", "mean": -2.49, "tensor": [[-2.97, 0, 0.08], [0, -1.86, 0], [0.09, 0, -2.65]]}, {"site": "O2", "mean": -2.19, "tensor": [[-1.36, 0, 0.21], [-0.11, -2.63, -0.51], [0.2, -0.48, -2.57]]}, {"site": "O3", "mean": -2.16, "tensor": [[-2.72, -0.46, -0.12], [-0.44, -2.29, -0.45], [-0.11, -0.51, -1.48]]}, {"site": "O4", "mean": -2.2, "tensor": [[-2.74, -0.34, -0.13], [-0.38, -1.95, -0.65], [-0.11, -0.76, -1.91]]}, {"site": "O5", "mean": -2.11, "tensor": [[-1.37, -0.07, 0.09], [-0.02, -2.82, 0.55], [0.04, 0.59, -2.14]]}, {"site": "O6", "mean": -2.47, "tensor": [[-3.02, -0.05, 0.14], [-0.04, -2.08, 0.11], [0.21, 0.1, -2.32]]}, {"site": "O7", "mean": -2.18, "tensor": [[-1.46, 0.13, 0.25], [0.28, -2.53, -0.14], [0.32, -0.29, -2.55]]}, {"site": "O8", "mean": -2.15, "tensor": [[-2.67, 0.3, -0.25], [0.38, -1.98, 0.66], [-0.25, 0.73, -1.81]]}]}, "measured": ["Measured on La2OSiO4 (P21/c): refractive index 1.855 (at 589 nm, middle principal value).", "Measured on La2OSiO4 (P21/c): refractive index 1.875 (at 589 nm, greatest principal value)."], "ground_state": {"method": "r²SCAN", "program": "dft", "energy_above_hull_meV_per_atom": 76, "magnetic_order": "none"}, "notes_on_the_results": {"notes": ["The remaining notes are on the crystal's structure and ground state.", "The crystal lies 76 meV per atom above another structure of this formula, one from the Materials Project in space group P2_1/c."]}, "run_times": {"this_property": ["HSE06 single point (48 atoms, 4 k-points): 26 s on 16 vCPUs (AMD EPYC).", "HSE06 DFPT permittivity and Born charges with their ground state (48 atoms, 4 k-points, further k-points of its own for the field's response): 78 s on 32 vCPUs (AMD EPYC).", "Together these used 49 vCPU-minutes."]}}